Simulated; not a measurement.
{"reaction": "AlMe2(OSiH3) → AlMe(OSiH3) + Me", "what": "Loss of Me from dimethyl(siloxo)aluminium as a radical, in the gas", "ligands": {"Me": "methyl", "OSiH3": "siloxo"}, "about": "Each species is calculated as one uncharged molecule in vacuum, in its lowest form found, whatever its form in a real solid, liquid or vapour. Molecules are chosen to fill series, and some have never been made.", "series": ["Loss of Me from MMe2(OSiH3) as a radical, in the gas", "Loss of Me from AlMe2Z as a radical, in the gas"], "method": {"program": "The DFT code, in Gaussian basis sets, with all electrons and scalar relativity (X2C).", "structures": "Shapes, conformers and spins were searched with the learned potential OrbMol-v2. The lowest few of each spin were then relaxed in PBE0-D3(BJ), which also gave the harmonic vibrations. That used x2c-TZVPPall on C and H, and the energies' basis on other atoms.", "energies": "Single points on those structures, each with a search for lower electronic states, in x2c-TZVPPall (quadruple zeta from K on) with added diffuse functions, and with no counterpoise correction. Open shells are unrestricted, and so is a singlet where that lowers it. Each species has the spin that is lowest in ωB97M-V, which is the main method. ωB97M(2) is a double hybrid.", "CCSD(T)": "On restricted Hartree–Fock orbitals, in x2c-TZVPPall, plus MP2's change on going to x2c-QZVPPall with added diffuse functions. Hf to Hg instead have cc-pwCVTZ-PP and cc-pwCVQZ-PP, with core potentials. The valence is correlated, with any shells just under it, and the rest is frozen. It isn't extrapolated to a complete basis.", "thermal_terms": "An ideal gas at 1 bar, of rigid rotors with PBE0-D3(BJ)'s unscaled harmonic vibrations. The entropy of modes under about 100 cm⁻¹ is damped by Grimme's formula. Only one conformer counts, so entropies and free energies of floppy molecules are rough. All the methods share these terms, and the spin–orbit shift.", "charges_and_bond_orders": "Intrinsic charges and spin populations come from the DFT code's own form of intrinsic atomic orbitals, and bond orders are Wiberg–Mayer indices in similar orbitals.", "spin_orbit_coupling": "Only degenerate radicals' first-order lowering is counted, from their PBE0 orbitals, or for a free atom from the DFT code's built-in PBE atom."}, "check_against_measurements": "This reaction counts as unchecked, as the check had too few cases like it. On 36 measured main-group bond enthalpies (nearly all to H, halogens or alkyls, and none of them to Ga or In), ωB97M-V is off by a mean of 10 kJ/mol (3.1%), and passes the marks that were set beforehand.", "check_of_the_search": "Of 139 random reactions that were searched again, with 2.5 times the effort and other random starts, 0 of 263 species and 2 of 32 saddles came out over 4 kJ/mol lower. The largest fall in a barrier was 41 kJ/mol (13%). The reaction enthalpies moved by a mean of 0.1 kJ/mol (0.04%). That leaves out 1 whose repeat hadn't ended.", "products_less_reactants": {"enthalpy_at_298_K_kJ_per_mol": {"ωB97M-V": 356.9, "PBE0-D3(BJ)": 333.2, "r²SCAN-D4": 320.5, "ωB97M(2)": 351.3, "CCSD(T)": 345.5}, "agreement": "The 5 values agree on its sign. They span 36 kJ/mol, or 10% of ωB97M-V's.", "its_parts_kJ_per_mol": {"ωB97M-V electronic energy": 369.6, "spin–orbit shift": 0.0, "PBE0-D3(BJ) zero-point energy": -16.3, "heating to 298 K": 3.6}, "PBE0-D3(BJ)_entropy_at_298_K_J_per_mol_K": 135, "ωB97M-V_Gibbs_energy_at_1_bar_kJ_per_mol": {"298 K": 317, "500 K": 288, "700 K": 259}, "D3(BJ)_dispersion's_part_of_PBE0's_value_kJ_per_mol": 4.6}, "the_broken_bond_in_PBE0-D3(BJ)": {"ligand": "Me", "distances_Å": {"Al–C": 1.946}, "bond_order": 0.81, "relaxed_force_constant_N_per_m": 234, "ligand's_intrinsic_charge_e": -0.39, "ligand's_Bader_charge_e": -0.75, "electronic_energy_to_part_the_unrelaxed_fragments_kJ_per_mol": 386, "their_relaxation_afterwards_kJ_per_mol": {"the rest": -1, "the ligand": -39}}, "ceilings_on_the_rate": {"method": "A rough ceiling, as no path was searched: the equilibrium constant, times the rate at which the two products would rejoin if every collision of hard spheres 5 Å across did so, and at most kT/h. A barrier to rejoining, a change of spin or the need to line up makes the real rate lower, perhaps by powers of ten. It's the forward rate alone, in the high-pressure limit, so a small molecule at a reactor's pressure can be far slower, and a surface far faster. The rates aren't checked against measurements, and an error of 10 kJ/mol changes one 8-fold at 300 °C. The methods share their entropies, whose error can be tenfold too, and isn't in the spread.", "200 °C": {"log10_of_the_rate_per_s": {"ωB97M-V": -22.2, "PBE0-D3(BJ)": -19.5, "r²SCAN-D4": -18.1, "ωB97M(2)": -21.5, "CCSD(T)": -20.9}, "spread_across_methods_in_powers_of_ten": 4.0, "in_ωB97M-V": {"set_by": "the products' parting", "ΔH_kJ_per_mol": 357, "log10_of_the_prefactor_of_exp(−ΔH/RT)_per_s": 17.2}}, "300 °C": {"log10_of_the_rate_per_s": {"ωB97M-V": -15.3, "PBE0-D3(BJ)": -13.1, "r²SCAN-D4": -12.0, "ωB97M(2)": -14.8, "CCSD(T)": -14.2}, "spread_across_methods_in_powers_of_ten": 3.3, "in_ωB97M-V": {"set_by": "the products' parting", "ΔH_kJ_per_mol": 356, "log10_of_the_prefactor_of_exp(−ΔH/RT)_per_s": 17.2}}, "400 °C": {"log10_of_the_rate_per_s": {"ωB97M-V": -10.4, "PBE0-D3(BJ)": -8.6, "r²SCAN-D4": -7.6, "ωB97M(2)": -10.0, "CCSD(T)": -9.6}, "spread_across_methods_in_powers_of_ten": 2.8, "in_ωB97M-V": {"set_by": "the products' parting", "ΔH_kJ_per_mol": 355, "log10_of_the_prefactor_of_exp(−ΔH/RT)_per_s": 17.1}}}, "species": [{"species": "AlMe2(OSiH3)", "name": "dimethyl(siloxo)aluminium", "formula": "C2H9AlOSi", "spin": "singlet", "starts_relaxed": {"by the learned potential": 24, "by DFT, until clearly higher": 3}, "in_PBE0-D3(BJ)": {"bonds_to_the_centre": [{"ligand": "Me", "count": 2, "distances_Å": {"Al–C": 1.946}, "bond_order": 0.81, "relaxed_force_constant_N_per_m": 234, "ligand's_intrinsic_charge_e": -0.39}, {"ligand": "OSiH3", "count": 1, "distances_Å": {"Al–O": 1.695}, "bond_order": 0.77, "relaxed_force_constant_N_per_m": 394, "ligand's_intrinsic_charge_e": -0.52}], "angles_degrees": {"C–Al–C": [125], "C–Al–O": [118]}, "centre's_charge_e": {"intrinsic": 1.29, "Bader": 2.37}, "dipole_moment_D": 1.3, "highest_filled_level_eV": -7.67, "orbital_gap_eV": 7.08, "zero_point_energy_kJ_per_mol": 263.3, "entropy_at_298_K_J_per_mol_K": 423, "strongest_harmonic_infrared_bands_[cm⁻¹,km/mol]": [[733, 202], [988, 307], [1121, 530], [2194, 151], [2205, 260]], "atoms_Å": "Al 0.000 0.000 0.000; C 0.046 -0.047 1.945; H -0.941 -0.274 2.358; H 0.385 0.895 2.382; H 0.717 -0.836 2.299; C 0.623 1.488 -1.085; H 0.074 2.404 -0.845; H 1.678 1.702 -0.887; H 0.513 1.301 -2.155; Si -1.290 -2.794 -1.133; O -0.622 -1.356 -0.803; H -2.263 -2.665 -2.250; H -0.240 -3.771 -1.529; H -2.009 -3.337 0.052"}}, {"species": "AlMe(OSiH3)", "name": "methyl(siloxo)aluminium", "formula": "CH6AlOSi", "spin": "doublet", "⟨S²⟩_in_ωB97M-V": 0.752, "starts_relaxed": {"by the learned potential": 24, "by DFT, until clearly higher": 1}, "in_PBE0-D3(BJ)": {"bonds_to_the_centre": [{"ligand": "Me", "count": 1, "distances_Å": {"Al–C": 1.966}, "bond_order": 0.88, "relaxed_force_constant_N_per_m": 201, "ligand's_intrinsic_charge_e": -0.35}, {"ligand": "OSiH3", "count": 1, "distances_Å": {"Al–O": 1.697}, "bond_order": 0.82, "relaxed_force_constant_N_per_m": 385, "ligand's_intrinsic_charge_e": -0.52}], "angles_degrees": {"C–Al–O": [116]}, "centre's_charge_e": {"intrinsic": 0.88, "Bader": 1.58}, "centre's_intrinsic_spin_population": 0.79, "dipole_moment_D": 1.13, "highest_filled_level_eV": -5.48, "orbital_gap_eV": 3.28, "zero_point_energy_kJ_per_mol": 168.7, "entropy_at_298_K_J_per_mol_K": 363, "strongest_harmonic_infrared_bands_[cm⁻¹,km/mol]": [[729, 114], [955, 128], [982, 378], [1100, 491], [2205, 286]], "atoms_Å": "Al 0.000 0.000 0.000; C 0.262 1.560 -1.167; H -0.317 1.507 -2.089; H 1.324 1.640 -1.420; H -0.022 2.464 -0.621; Si 1.391 -0.483 2.922; O 0.841 0.008 1.474; H 0.892 -1.845 3.252; H 0.938 0.455 3.983; H 2.877 -0.514 2.916"}}, {"species": "Me", "name": "methyl radical", "formula": "CH3", "smiles": "[CH3]", "spin": "doublet", "⟨S²⟩_in_ωB97M-V": 0.753}], "run_times": ["search over shapes, conformers and spins, with the learned potential OrbMol-v2, 3 runs (4 to 14 atoms): 14 to 40 s each on 4 vCPUs (AMD EPYC).", "PBE0-D3(BJ) relaxations and vibrations, in the DFT code, 3 runs (4 to 14 atoms): 14 to 185 s each on 4 vCPUs (AMD EPYC, Intel Xeon).", "single points in four functionals, with PBE0's charges and bond orders, in the DFT code, 3 runs (4 to 14 atoms): 15 to 82 s each on 4 vCPUs (AMD EPYC).", "CCSD(T) in a triple-zeta basis, and MP2 in a quadruple-zeta one, in the DFT code (14 atoms): 29 s on 16 vCPUs (AMD EPYC).", "CCSD(T) in a triple-zeta basis, and MP2 in a quadruple-zeta one, in the DFT code (10 atoms): 73 s on 8 vCPUs (AMD EPYC).", "CCSD(T) in a triple-zeta basis, and MP2 in a quadruple-zeta one, in the DFT code (4 atoms): 4 s on 4 vCPUs (AMD EPYC).", "PBE0-D3(BJ) single points of the two unrelaxed fragments, in the DFT code (10 atoms): 9 s on 4 vCPUs (AMD EPYC)."]}